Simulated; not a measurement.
{"formula": "CsRb2K(TeO3)2", "space_group": "P321", "property": "electric field gradients and quadrupole couplings", "method": {"name": "r²SCAN", "program": "dft", "known_error": "In our tests on 74 crystals, 83 quadrupole couplings of various elements lay typically 10% from the measured ones, and within 25% four times in five, though small ones can be far off."}, "notes": ["The gradients are for atoms at rest. Vzz is the tensor's principal value of largest size. A coupling is the size of eQVzz/h, for the isotope's tabulated quadrupole moment Q (Stone, IAEA, INDC(NDS)-0833, 2021).", "Spin–orbit coupling is left out, which can move the gradients at and beside Te. In our tests it moved some heavy elements' by next to nothing, and Bi's in Bi₂Se₃ by over half.", "The remaining notes are on the crystal's structure and ground state.", "The gap in r²SCAN is typically 20 to 30% too narrow, by our tests."], "values": {"sites": {"Cs": {"Vzz_1e21_V_per_m2": -13.8, "asymmetry": 0.0, "isotope": "133Cs", "quadrupole_coupling_size_MHz": 1.15, "highest_NQR_line_MHz": 0.246}, "Rb": {"Vzz_1e21_V_per_m2": 2.52, "asymmetry": 0.0, "isotope": "87Rb", "quadrupole_coupling_size_MHz": 8.14, "highest_NQR_line_MHz": 4.07}, "K": {"Vzz_1e21_V_per_m2": -0.58, "asymmetry": 0.0, "Vzz_axis": "along c", "isotope": "39K", "quadrupole_coupling_size_MHz": 0.841, "highest_NQR_line_MHz": 0.42}, "Te": {"Vzz_1e21_V_per_m2": -37.3, "asymmetry": 0.0}, "O": {"Vzz_1e21_V_per_m2": 10.7, "asymmetry": 0.15, "isotope": "17O", "quadrupole_coupling_size_MHz": 6.61, "highest_NQR_line_MHz": 1.97}}}, "structure": {"cell": {"a": 6.497, "c": 7.763}, "sites": [["Cs", "1a", 0, 0, 0], ["Rb", "2d", "1/3", "2/3", 0.3692], ["K", "1b", 0, 0, 0.5], ["Te", "2d", "1/3", "2/3", 0.822], ["O", "6g", 0.1361, 0.7566, 0.7131]], "relaxed_in": "r²SCAN", "starting_structure": "a calculated one from the Open Quantum Materials Database"}, "ground_state": {"method": "r²SCAN", "program": "dft", "energy_above_hull_meV_per_atom": 11, "magnetic_order": "none"}, "run_times": {"this_property": ["r²SCAN single point with electric field gradients (12 atoms, 144 k-points): 9 s on 4 vCPUs (AMD EPYC)."]}}